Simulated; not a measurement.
{"formula": "Pd2SnGe", "space_group": "Pmn2_1", "property": "orbital make-up of the electronic states", "method": {"name": "r²SCAN, with Löwdin's projections of the states", "program": "our DFT code", "known_error": "In our tests on 61 crystals, our DFT code and VASP agreed within 0.05 eV on a centre and 1 point on a share nine times in ten, but another choice of orbitals often changes a share by 10 to 60% of itself, and typically moves a centre by 0.1 eV, or by 0.3 for an early metal's d and 0.7 for a metal's p."}, "notes": ["Our DFT code projects the states on free atoms' orbitals, made orthogonal by Löwdin's method, and our own script averages over energy, so counts and shares are approximate.", "A shell's centre is the mean energy of the middle 80% of its filled states, over all its element's atoms, and its marks are the means around their 10% and 90% points. Its count includes its share of the bonds, so a formally empty shell has one too.", "Energies are from the Fermi level, and states are counted down to −12 eV, or −17 for Sn 5s, Sn 5p, Ge 4s and Ge 4p. A shell may have gaps between its marks, so its centre is a mean and needn't be a level. Weight in a distant band can pull a mark far out, and the centre too.", "Densities of states are of both spins, and are converged to about 5%, except beside narrow peaks and in dips. Those at the Fermi level are averaged over about 0.1 eV, so beside a steep edge they take in its tail.", "The rest of the states lies in shells that aren't named, such as most elements' outer s, or in no orbital, as between the atoms. Most metals' empty p shells aren't projected on, so their neighbours' counts and shares take in part of that weight.", "These states are calculated without spin–orbit coupling, which would split Sn 5p."], "structure": {"cell": {"a": 3.636, "b": 6.143, "c": 6.363}, "sites": [["Pd", "2a", 0, 0.2221, 0], ["Pd", "2a", 0, 0.7662, 0.1199], ["Sn", "2a", 0, 0.5554, 0.7302], ["Ge", "2a", 0, 0.0628, 0.3911]], "relaxed_in": "r²SCAN", "starting_structure": "a calculated one from the Open Quantum Materials Database"}, "values": {"filled_shells": {"Pd 4d": {"electrons_per_atom": 9.3, "centre_eV": -3.81, "lower_mark_eV": -5.5, "upper_mark_eV": -2.3}, "Sn 5s": {"electrons_per_atom": 1.4, "centre_eV": -7.65, "lower_mark_eV": -10.1, "upper_mark_eV": -2.1}, "Sn 5p": {"electrons_per_atom": 2.5, "centre_eV": -3.64, "lower_mark_eV": -7.5, "upper_mark_eV": -0.9}, "Ge 4s": {"electrons_per_atom": 1.5, "centre_eV": -8.83, "lower_mark_eV": -10.9, "upper_mark_eV": -2.2}, "Ge 4p": {"electrons_per_atom": 2.6, "centre_eV": -3.82, "lower_mark_eV": -6.8, "upper_mark_eV": -0.9}}, "states_at_the_fermi_level_per_eV_per_atom": 0.25, "mean_states_per_eV_per_atom_in_ranges_from_the_fermi_level": {"−1.5 to 0 eV": 0.34, "−0.3 to 0 eV": 0.25, "0 to 0.3 eV": 0.29, "0 to 1.5 eV": 0.35}, "shares_at_the_fermi_level_percent": {"Pd 4d": 30, "Ge 4p": 25, "Sn 5p": 24, "Ge 4s": 8, "Sn 5s": 7, "the rest": 6}, "states_at_the_fermi_level_per_eV_per_atom_of_its_element": {"Pd 4d": 0.15, "Sn 5s": 0.068, "Sn 5p": 0.25, "Ge 4s": 0.08, "Ge 4p": 0.26}}, "ground_state": {"method": "r²SCAN", "program": "our DFT code", "energy_above_hull_meV_per_atom": 8, "magnetic_order": "none"}, "notes_on_the_results": {"notes": ["Within 1.5 eV of the Fermi level the density of states, per eV and atom and averaged over about 0.1 eV, is highest (0.53) at the lower end of that range. Within 1.5 eV of the Fermi level it is lowest (0.24) at −0.40 eV."]}, "run_times": {"this_property": ["Our DFT code, r²SCAN single point with density of states (8 atoms, 360 k-points, 2,178-point k-mesh for the density of states): 75 s on 16 vCPUs (Intel Xeon)."]}}